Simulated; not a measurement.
{"formula": "Si", "space_group": "Fd-3m", "property": "the optical frequencies, with the atoms that move in each", "method": {"name": "lattice dynamics at Γ, starting from the crystal as relaxed in r²SCANh", "program": "our DFT code", "run_in": "r²SCANh", "as_run": ["Our DFT code calculated the vibrations at Γ by perturbation theory in r²SCANh, for the relaxed crystal."], "in_general": "The harmonic frequencies at the zone centre of the primitive cell are calculated in the ground state's own method and magnetic order, for a metal or an insulator. They leave out the longitudinal shift, anharmonicity and the rest of the zone, so they can't show that a crystal is stable. Against 15 or more crystals' measurements, r²SCAN's and HSE06's highest frequency was typically 2 or 3% off, more if soft. Our DFT code gives the force constants, or VASP the forces on displaced atoms, from which our own scripts take them. The scripts impose the crystal's symmetry and the acoustic sum rule, and find the modes."}, "notes": ["Our DFT code calculated the vibrations at Γ by perturbation theory in r²SCANh, for the relaxed crystal."], "structure": {"origin_choice": 2, "cell": {"a": 5.439}, "sites": [["Si", "8a", 0.125, 0.125, 0.125]], "relaxed_in": "r²SCANh", "starting_structure": "a measured one from the Crystallography Open Database"}, "values": {"lowest_optical_vibration_at_Γ_in_cm⁻¹": 526, "highest_vibration_at_Γ_without_the_longitudinal_shift_in_cm⁻¹": 526}, "notes_on_the_results": {"notes": ["Optical vibrations at Γ in cm⁻¹: 526 (×3).", "The root mean square of all the frequencies at Γ, with the three acoustic ones as zero, is 372 cm⁻¹."]}, "run_times": {"this_calculation": ["Our DFT code, r²SCANh DFPT Γ-point phonons with their ground state (2 atoms, 7×7×7 k-mesh): 9 s on 16 vCPUs (Intel Xeon)."]}}